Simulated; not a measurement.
{"formula": "KNd(SO4)2", "space_group": "P2_1/c", "property": "electric field gradients and quadrupole couplings", "method": {"name": "r²SCAN", "program": "our DFT code", "known_error": "In our tests on 74 crystals, 83 quadrupole couplings of various elements lay typically 10% from the measured ones, and within 25% four times in five, though small ones can be far off."}, "notes": ["The gradients are for atoms at rest. Vzz is the tensor's principal value of largest size. A coupling is the size of eQVzz/h, for the isotope's tabulated quadrupole moment Q (Stone, IAEA, INDC(NDS)-0833, 2021). A site's number counts its element's sites in the structure's order.", "Any hyperfine field from the 4f moments of Nd is left out.", "The remaining notes are on the crystal's structure and ground state.", "Nd is calculated as trivalent, with its 4f electrons held in the core, so their moment and levels are left out. Its PAW file is pslibrary's, regenerated with an added f projector that was set by agreement with VASP.", "The gap in r²SCAN is usually too narrow, but the 4f levels that are left out, above all Pr's and Tb's, can really lie inside a wide gap, and make the real one narrower still."], "caution": "Some of these results are doubtful; see the notes after them.", "structure": {"cell": {"a": 8.568, "b": 7.186, "c": 10.7, "beta": 92.56}, "sites": [["K", "4e", 0.0638, 0.1469, 0.3437], ["Nd", "4e", 0.442, 0.6695, 0.6507], ["S", "4e", 0.2223, 0.6572, 0.4089], ["S", "4e", 0.3135, 0.1661, 0.6092], ["O", "4e", 0.1017, 0.5276, 0.3686], ["O", "4e", 0.1462, 0.1419, 0.6069], ["O", "4e", 0.1939, 0.7489, 0.5302], ["O", "4e", 0.2476, 0.6988, 0.8119], ["O", "4e", 0.3604, 0.1667, 0.188], ["O", "4e", 0.3709, 0.179, 0.482], ["O", "4e", 0.3756, 0.558, 0.437], ["O", "4e", 0.4004, 0.0107, 0.6767]], "relaxed_in": "r²SCAN", "starting_structure": "a measured one from the Crystallography Open Database"}, "values": {"sites": {"K": {"Vzz_1e21_V_per_m2": -0.91, "asymmetry": 0.89, "Vzz_axis": "at 71° to its shortest bond (to O)", "isotope": "39K", "quadrupole_coupling_size_MHz": 1.33, "highest_NQR_line_MHz": 0.748}, "Nd": {"Vzz_1e21_V_per_m2": null}, "S1": {"Vzz_1e21_V_per_m2": 3.06, "asymmetry": 0.99, "isotope": "33S", "quadrupole_coupling_size_MHz": 5.14, "highest_NQR_line_MHz": 2.96}, "S2": {"Vzz_1e21_V_per_m2": -3.26, "asymmetry": 0.38, "isotope": "33S", "quadrupole_coupling_size_MHz": 5.48, "highest_NQR_line_MHz": 2.8}, "O1": {"Vzz_1e21_V_per_m2": 12.6, "asymmetry": 0.13, "isotope": "17O", "quadrupole_coupling_size_MHz": 7.8, "highest_NQR_line_MHz": 2.33}, "O2": {"Vzz_1e21_V_per_m2": 12.7, "asymmetry": 0.07, "isotope": "17O", "quadrupole_coupling_size_MHz": 7.87, "highest_NQR_line_MHz": 2.36}, "O3": {"Vzz_1e21_V_per_m2": 13.0, "asymmetry": 0.14, "isotope": "17O", "quadrupole_coupling_size_MHz": 8.03, "highest_NQR_line_MHz": 2.4}, "O4": {"Vzz_1e21_V_per_m2": 13.7, "asymmetry": 0.21, "isotope": "17O", "quadrupole_coupling_size_MHz": 8.47, "highest_NQR_line_MHz": 2.52}, "O5": {"Vzz_1e21_V_per_m2": 13.6, "asymmetry": 0.22, "isotope": "17O", "quadrupole_coupling_size_MHz": 8.42, "highest_NQR_line_MHz": 2.5}, "O6": {"Vzz_1e21_V_per_m2": 13.8, "asymmetry": 0.08, "isotope": "17O", "quadrupole_coupling_size_MHz": 8.54, "highest_NQR_line_MHz": 2.56}, "O7": {"Vzz_1e21_V_per_m2": 13.4, "asymmetry": 0.24, "isotope": "17O", "quadrupole_coupling_size_MHz": 8.27, "highest_NQR_line_MHz": 2.45}, "O8": {"Vzz_1e21_V_per_m2": 13.7, "asymmetry": 0.23, "isotope": "17O", "quadrupole_coupling_size_MHz": 8.45, "highest_NQR_line_MHz": 2.51}}}, "ground_state": {"method": "r²SCAN", "program": "our DFT code", "energy_above_hull_meV_per_atom": 0, "magnetic_order_without_4f_moments": "none"}, "notes_on_the_results": {"notes": ["In 10²¹ V/m², Vzz comes out as +8.1 (asymmetry 0.84) at Nd. That isn't given as a value, since the 4f electrons are frozen as a round shell, which leaves out their own gradient.", "Where the asymmetry is near 1, Vzz's sign and axis say little."]}, "run_times": {"this_property": ["Our DFT code, r²SCAN single point with electric field gradients (48 atoms, 72 k-points): 29 s on 16 vCPUs (Intel Xeon)."]}}